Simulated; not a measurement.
{"material": "amorphous SiO₂/largely crystalline HfO₂ with an oxide layer of 50% Dy and 50% Ra", "family": "dipole layers between amorphous silica and largely crystalline hafnia", "design": {"dopant": "Dy", "codopant": "Ra", "share": 50}, "added_cations_1e14_per_cm2": {"Dy": 3.63, "Ra": 3.63}, "method": "Learned potentials made this structure. NEP89 quenched the two films, and PET-MAD relaxed them, and then, with every mass set to 25 u, melted the middle of the stack at 5000 K, held it at 3200 K for 4.5 ps, cooled it to 1400 K in 9 ps and then to 100 K, and relaxed it. r²SCAN in our DFT code at 500 eV (PAW, Γ point, dipole correction) then relaxed it for up to 12 steps, towards 0.12 eV/Å. Atoms tagged 0 stayed where the potentials put them, and those tagged 2 moved as one body. The undoped stacks' and crystalline oxides' values were calculated beforehand in our DFT code, with the same PAW files. A threshold shift is the vacuum step of a blank, which is the same stack with a layer of HfO₂, less this stack's. The learned potential is poor for open 4f shells, so it melted Y in place of Dy, and only the DFT relaxation tells the two apart. There Dy is trivalent, with its 4f electrons held in the core, so their levels are left out of the gap.", "check_against_measurements": "This method missed its check: for six elements, differences between mean shifts were 0.32 V off, where 0.25 was allowed and predicting no change gives 0.44. That supports a large change's direction, and not its size. The other quantities are unchecked. Measured with Dy alone, in other stacks: about −0.25 V from a 1 nm cap, of which an unknown share reached the interface (Van Elshocht et al., Journal of Vacuum Science and Technology B 27, 209, 2009). No measured shift was compared for Ra.", "limits": "There is no silicon channel, gate metal or fixed charge, and the layer was put at the interface by hand. The potentials have no explicit long-range electrostatics. PET-MAD's energies favour large dipoles more than r²SCAN's do, so it probably exaggerates differences between layers. The slab's free faces can set its gap. The melt's height is fixed by an assumed volume for each oxide, which the added thickness mostly repeats.", "note": "This is one small glass. Its step scatters from glass to glass by 0.6 to 1.2 V, depending on the layer, so only the mean of many is a prediction. A state's shares are as our DFT code divides it among the atoms, and another division would give other shares.", "caution": "Some of these results are doubtful; see the notes after them.", "zero_of_the_shifts": "The blank only adds HfO₂ to HfO₂, which should shift nothing, yet its vacuum step lies 0.26 ± 0.05 V from that of the stack with no layer, for an unknown cause. So the zero of these shifts is unsure by about that much, and those from the blank were mostly more negative than the measured ones.", "threshold_shift_of_all_cells_V": {"mean": -0.805, "standard_error": 0.084, "cells": 126, "mean_from_the_stack_with_no_layer": -0.534}, "r2SCAN": {"vacuum_step_hafnia_less_silica_eV": -0.871, "slab_gap_eV": 4.162, "highest_filled_state_shares": {"O": 0.93, "Si": 0.04, "Hf": 0.0, "Dy": 0.0, "Ra": 0.03}, "lowest_empty_state_shares": {"O": 0.43, "Si": 0.01, "Hf": 0.55, "Dy": 0.01, "Ra": 0.01}, "threshold_shift_V": -0.63, "largest_force_left_eV_per_angstrom": 0.083, "dopants": {"Dy": {"effective_coordination_number": 4.75, "oxygen_bond_angstrom": 2.229, "share_of_its_oxygens_on_Si": 0.65, "share_of_its_oxygens_on_Hf": 0.41}, "Ra": {"effective_coordination_number": 6.94, "oxygen_bond_angstrom": 2.859, "share_of_its_oxygens_on_Si": 0.38, "share_of_its_oxygens_on_Hf": 0.76}}, "Si_O_Si_bridges": 41, "oxygens_on_one_Si": 14, "O_O_bonds": 0}, "structure_from_the_learned_potentials": {"cell_angstrom": [10.5, 10.5, 30.0], "elements": "O Si O O O O Si O O O Si O O O Si O O Si O Si O Si O O O Si O Si Si O Si Si O O O O Si O O O O O Si O O O O O Si Si Si Si O O O O O O O O Si O O Si Si Si O O Si O Si O O Hf O Hf Hf Hf Hf O Hf O Hf Hf O O Hf O Hf O Hf O Hf O O Hf O O O Hf O Hf O O O O O O O O O O Hf O O O O O O O O O O O Hf Hf Hf O Hf O O Hf O O O O Hf O Hf O Hf O O O Dy Ra Dy O O Ra O Dy O O O Dy Ra O O Ra O O", "tags": "010100001001101001000101011101000010001111011110110101011011111010010011112211221221121212112222111112212221122121222111122212211112121112222121111111111111111111", "positions_angstrom": [[2.121, 7.28, 5.417], [6.502, 9.124, 10.072], [10.264, 1.556, 8.152], [7.106, 5.009, 10.547], [2.691, 8.242, 7.907], [8.355, 8.876, 6.972], [4.831, 10.38, 6.301], [0.05, 10.174, 6.192], [6.492, 1.023, 12.803], [6.27, 8.581, 8.54], [0.687, 0.964, 6.929], [2.987, 8.698, 11.721], [1.506, 2.426, 10.034], [10.127, 7.461, 5.788], [3.004, 7.124, 11.198], [0.096, 8.623, 8.204], [5.405, 4.219, 6.567], [5.43, 5.212, 10.356], [1.073, 3.748, 7.757], [0.381, 2.865, 8.912], [3.674, 9.359, 5.723], [8.282, 3.879, 10.791], [3.021, 3.514, 5.894], [7.238, 7.942, 10.901], [0.8, 4.905, 5.434], [8.858, 5.93, 14.243], [0.77, 0.283, 11.483], [6.603, 0.319, 14.315], [0.868, 6.426, 6.001], [8.596, 7.101, 15.319], [1.425, 3.586, 6.182], [3.498, 0.993, 8.524], [4.831, 1.484, 5.827], [4.603, 10.494, 7.894], [7.404, 10.46, 10.32], [6.742, 6.724, 6.81], [9.913, 8.779, 6.742], [4.023, 2.496, 8.126], [3.082, 0.285, 9.886], [3.303, 2.15, 16.494], [8.954, 0.887, 12.247], [9.466, 8.762, 12.126], [6.857, 8.356, 7.054], [4.66, 3.992, 10.961], [2.318, 6.242, 12.382], [9.686, 3.728, 9.725], [4.556, 6.617, 10.964], [1.055, 6.288, 7.62], [4.816, 1.6, 16.191], [8.599, 7.434, 11.637], [1.317, 7.613, 8.51], [10.085, 10.222, 12.444], [0.813, 2.128, 5.779], [10.473, 10.271, 13.999], [2.126, 0.716, 7.671], [3.17, 0.906, 12.123], [5.491, 1.01, 17.567], [6.137, 9.443, 6.058], [7.472, 2.471, 10.739], [1.833, 7.074, 10.0], [3.664, 10.091, 11.22], [9.601, 6.517, 10.822], [2.441, 6.344, 17.953], [5.452, 5.758, 7.181], [7.525, 1.066, 11.506], [3.242, 7.932, 6.389], [4.287, 6.706, 6.574], [5.162, 9.608, 10.888], [4.372, 2.923, 6.583], [5.309, 5.519, 8.787], [1.721, 1.615, 11.487], [7.999, 6.629, 12.964], [0.599, 4.007, 16.992], [7.48, 7.393, 17.943], [2.572, 3.456, 22.562], [4.323, 4.87, 23.047], [6.457, 4.631, 16.045], [9.217, 3.917, 17.633], [4.322, 10.117, 23.061], [6.077, 5.982, 22.767], [5.831, 6.929, 20.742], [9.571, 3.452, 22.566], [0.822, 4.867, 23.047], [2.414, 9.002, 20.414], [1.864, 9.257, 18.492], [2.572, 0.73, 22.765], [9.692, 6.039, 20.45], [4.321, 8.743, 24.533], [0.868, 7.693, 17.997], [7.818, 3.494, 24.52], [5.592, 9.999, 19.222], [6.228, 6.953, 16.328], [9.573, 2.201, 24.149], [2.572, 8.704, 22.577], [4.319, 3.498, 24.518], [0.823, 10.115, 23.061], [2.439, 4.786, 15.152], [0.581, 7.946, 16.066], [7.923, 5.46, 17.455], [2.66, 4.036, 16.989], [8.389, 4.535, 14.976], [7.824, 4.868, 23.051], [0.822, 6.302, 24.578], [9.46, 7.185, 18.746], [4.323, 1.059, 24.578], [6.069, 3.457, 22.563], [6.07, 8.705, 22.578], [3.85, 7.453, 20.328], [8.056, 9.348, 17.284], [0.823, 1.058, 24.579], [0.825, 3.496, 24.518], [5.862, 6.357, 18.84], [2.573, 7.449, 24.157], [0.884, 4.928, 20.967], [7.828, 6.301, 24.581], [9.572, 0.724, 22.77], [6.074, 0.73, 22.767], [6.813, 8.477, 19.792], [7.37, 3.021, 17.328], [4.88, 8.8, 17.858], [0.963, 10.179, 20.992], [9.574, 5.98, 22.763], [9.57, 8.701, 22.576], [4.322, 6.303, 24.577], [2.645, 5.663, 20.146], [7.821, 10.115, 23.063], [6.073, 2.206, 24.148], [2.757, 3.94, 19.086], [4.366, 7.01, 17.211], [4.605, 4.881, 17.041], [3.829, 7.451, 15.309], [2.573, 2.206, 24.147], [4.188, 10.179, 20.646], [2.571, 5.982, 22.762], [9.416, 4.292, 19.519], [7.172, 0.777, 19.414], [7.804, 0.991, 17.516], [7.823, 1.056, 24.583], [9.574, 7.448, 24.157], [0.823, 8.743, 24.533], [6.074, 7.451, 24.158], [4.472, 5.152, 20.971], [7.818, 8.742, 24.534], [7.724, 5.871, 20.94], [9.105, 9.13, 15.322], [10.19, 2.585, 14.478], [1.832, 6.716, 14.598], [10.412, 5.799, 13.736], [7.806, 0.85, 15.323], [0.74, 2.154, 20.083], [5.597, 2.85, 15.514], [0.437, 5.077, 11.612], [1.153, 7.245, 20.149], [9.575, 1.812, 17.793], [1.404, 2.831, 12.501], [5.838, 7.362, 14.222], [5.826, 3.298, 19.708], [5.816, 5.269, 14.274], [5.104, 0.461, 15.002], [4.11, 3.454, 13.288], [9.092, 4.017, 12.169], [7.012, 9.264, 14.127]]}, "structure_after_r2SCAN": {"cell_angstrom": [10.5, 10.5, 30.0], "elements": "O Si O O O O Si O O O Si O O O Si O O Si O Si O Si O O O Si O Si Si O Si Si O O O O Si O O O O O Si O O O O O Si Si Si Si O O O O O O O O Si O O Si Si Si O O Si O Si O O Hf O Hf Hf Hf Hf O Hf O Hf Hf O O Hf O Hf O Hf O Hf O O Hf O O O Hf O Hf O O O O O O O O O O Hf O O O O O O O O O O O Hf Hf Hf O Hf O O Hf O O O O Hf O Hf O Hf O O O Dy Ra Dy O O Ra O Dy O O O Dy Ra O O Ra O O", "tags": "010100001001101001000101011101000010001111011110110101011011111010010011112211221221121212112222111112212221122121222111122212211112121112222121111111111111111111", "positions_angstrom": [[2.121, 7.28, 5.417], [6.498, 9.153, 10.061], [10.264, 1.556, 8.152], [7.131, 5.078, 10.528], [2.691, 8.242, 7.907], [8.355, 8.876, 6.972], [4.831, 10.38, 6.301], [0.05, 10.174, 6.192], [6.484, 1.123, 12.676], [6.27, 8.581, 8.54], [0.687, 0.964, 6.929], [2.988, 8.706, 11.726], [1.545, 2.417, 9.979], [10.127, 7.461, 5.788], [3.032, 7.138, 11.174], [0.096, 8.623, 8.204], [5.405, 4.219, 6.567], [5.455, 5.23, 10.353], [1.073, 3.748, 7.757], [0.381, 2.865, 8.912], [3.674, 9.359, 5.723], [8.297, 3.936, 10.758], [3.021, 3.514, 5.894], [7.3, 8.018, 10.885], [0.8, 4.905, 5.434], [8.926, 6.057, 14.235], [0.793, 0.313, 11.385], [6.584, 0.441, 14.196], [0.868, 6.426, 6.001], [8.704, 7.247, 15.293], [1.425, 3.586, 6.182], [3.498, 0.993, 8.524], [4.831, 1.484, 5.827], [4.603, 10.494, 7.894], [7.334, 10.537, 10.202], [6.742, 6.724, 6.81], [9.913, 8.779, 6.742], [4.023, 2.496, 8.126], [3.115, 0.256, 9.868], [3.305, 2.356, 16.307], [8.95, 0.927, 12.093], [9.525, 8.811, 12.107], [6.857, 8.356, 7.054], [4.681, 4.002, 10.91], [2.353, 6.236, 12.331], [9.714, 3.761, 9.71], [4.592, 6.652, 10.951], [1.055, 6.288, 7.62], [4.814, 1.771, 16.061], [8.659, 7.487, 11.61], [1.317, 7.613, 8.51], [10.098, 10.305, 12.356], [0.813, 2.128, 5.779], [10.492, 10.434, 13.899], [2.126, 0.716, 7.671], [3.173, 0.935, 12.096], [5.465, 1.197, 17.441], [6.137, 9.443, 6.058], [7.49, 2.538, 10.616], [1.859, 7.092, 9.984], [3.668, 10.103, 11.228], [9.649, 6.56, 10.791], [2.476, 6.612, 17.8], [5.452, 5.758, 7.181], [7.514, 1.138, 11.389], [3.242, 7.932, 6.389], [4.287, 6.706, 6.574], [5.167, 9.582, 10.924], [4.372, 2.923, 6.583], [5.309, 5.519, 8.787], [1.738, 1.646, 11.454], [8.057, 6.716, 12.946], [0.64, 4.219, 16.885], [7.492, 7.62, 17.753], [2.602, 3.771, 22.385], [4.353, 5.186, 22.871], [6.446, 4.808, 15.949], [9.215, 4.15, 17.416], [4.352, 10.433, 22.884], [6.107, 6.298, 22.59], [5.851, 7.157, 20.541], [9.601, 3.768, 22.389], [0.852, 5.183, 22.871], [2.429, 9.296, 20.232], [1.912, 9.528, 18.307], [2.602, 1.046, 22.588], [9.7, 6.265, 20.232], [4.351, 9.059, 24.356], [0.91, 7.964, 17.836], [7.848, 3.81, 24.343], [5.62, 10.22, 19.057], [6.246, 7.141, 16.127], [9.603, 2.517, 23.973], [2.602, 9.019, 22.401], [4.349, 3.814, 24.342], [0.853, 10.431, 22.884], [2.483, 5.022, 15.063], [0.634, 8.184, 15.907], [7.893, 5.677, 17.359], [2.671, 4.232, 16.862], [8.482, 4.683, 15.016], [7.854, 5.183, 22.874], [0.852, 6.617, 24.402], [9.49, 7.423, 18.562], [4.353, 1.374, 24.401], [6.1, 3.773, 22.387], [6.1, 9.021, 22.401], [3.885, 7.743, 20.17], [8.098, 9.565, 17.131], [0.853, 1.373, 24.402], [0.855, 3.812, 24.341], [5.852, 6.588, 18.654], [2.603, 7.764, 23.98], [0.918, 5.225, 20.796], [7.858, 6.617, 24.404], [9.602, 1.04, 22.593], [6.104, 1.046, 22.59], [6.846, 8.693, 19.618], [7.353, 3.235, 17.265], [4.981, 8.994, 17.668], [1.005, 10.485, 20.826], [9.604, 6.296, 22.586], [9.601, 9.017, 22.399], [4.352, 6.618, 24.4], [2.68, 5.944, 19.984], [7.851, 10.431, 22.886], [6.103, 2.521, 23.971], [2.815, 4.206, 18.954], [4.401, 7.222, 17.036], [4.617, 5.09, 16.906], [3.861, 7.621, 15.118], [2.603, 2.522, 23.97], [4.217, 10.469, 20.468], [2.601, 6.298, 22.586], [9.466, 4.54, 19.301], [7.197, 0.984, 19.253], [7.821, 1.216, 17.366], [7.853, 1.372, 24.406], [9.604, 7.764, 23.98], [0.853, 9.059, 24.356], [6.104, 7.766, 23.982], [4.494, 5.427, 20.806], [7.848, 9.058, 24.357], [7.753, 6.086, 20.767], [9.115, 9.296, 15.197], [10.161, 2.636, 14.424], [1.859, 6.914, 14.468], [10.453, 5.887, 13.669], [7.775, 1.016, 15.178], [0.74, 2.506, 20.014], [5.638, 3.008, 15.427], [0.459, 5.082, 11.624], [1.188, 7.544, 19.976], [9.588, 2.035, 17.507], [1.399, 2.878, 12.429], [5.813, 7.475, 14.022], [5.761, 3.519, 19.514], [5.891, 5.389, 14.14], [5.085, 0.634, 14.867], [4.083, 3.535, 13.281], [9.084, 4.062, 12.144], [7.009, 9.385, 14.024]]}, "notes_on_the_results": {"known_limit": "Where our DFT code holds a lanthanide's 4f shell in the core, it uses pslibrary's PAW files with an added f projector. That projector was set by agreement with VASP, so a repeat in VASP isn't wholly independent. "}, "run_times": ["melt and quench of 2 cells with the learned potential PET-MAD, 64 runs (162 atoms): 3,016 to 5,166 s each on 4 vCPUs (AMD EPYC, Intel Xeon).", "r²SCAN relaxation in our DFT code, 126 runs (162 atoms): 286 to 3,027 s each on 16 vCPUs (AMD EPYC, Intel Xeon).", "HSE06 single point in our DFT code, 4 runs (162 atoms): 567 to 840 s each on 16 vCPUs (AMD EPYC)."]}